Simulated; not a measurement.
{"formula": "DyPt2Ge2", "space_group": "P4/nmm", "property": "orbital make-up of the electronic states", "method": {"name": "r²SCAN, with Löwdin's projections of the states", "program": "our DFT code", "known_error": "In our tests on 61 crystals, our DFT code and VASP agreed within 0.05 eV on a centre and 1 point on a share nine times in ten, but another choice of orbitals often changes a share by 10 to 60% of itself, and typically moves a centre by 0.1 eV, or by 0.3 for an early metal's d and 0.7 for a metal's p."}, "notes": ["Our DFT code projects the states on free atoms' orbitals, made orthogonal by Löwdin's method, and our own script averages over energy, so counts and shares are approximate.", "A shell's centre is the mean energy of the middle 80% of its filled states, over all its element's atoms, and its marks are the means around their 10% and 90% points. Its count includes its share of the bonds, so a formally empty shell has one too.", "Energies are from the Fermi level, and states are counted down to −12 eV, or −17 for Dy 5d, Ge 4s and Ge 4p. A shell may have gaps between its marks, so its centre is a mean and needn't be a level. Weight in a distant band can pull a mark far out, and the centre too.", "Densities of states are of both spins, and are converged to about 5%, except beside narrow peaks and in dips. Those at the Fermi level are averaged over about 0.1 eV, so beside a steep edge they take in its tail.", "The rest of the states lies in shells that aren't named, such as most elements' outer s, or in no orbital, as between the atoms. Most metals' empty p shells aren't projected on, so their neighbours' counts and shares take in part of that weight.", "The d shell of Dy is wide enough to take in part of the neighbours' states, so its weight in the filled states and at the Fermi level can be too high.", "These states are calculated without spin–orbit coupling, which would split Pt 5d.", "The remaining notes are on the crystal's structure and ground state.", "Dy is calculated as trivalent, with its 4f electrons held in the core, so their moment and levels are left out. Its PAW file is pslibrary's, regenerated with an added f projector that was set by agreement with VASP.", "The ground state's values with spin–orbit coupling are our DFT code's without it, plus the changes that VASP finds in r²SCAN, since our DFT code can't add it with our PAW files that hold 4f electrons in the core."], "structure": {"origin_choice": 2, "cell": {"a": 4.274, "c": 10.042}, "sites": [["Dy", "2c", 0.25, 0.25, 0.2485], ["Pt", "2a", 0.75, 0.25, 0], ["Pt", "2c", 0.25, 0.25, 0.6267], ["Ge", "2b", 0.75, 0.25, 0.5], ["Ge", "2c", 0.25, 0.25, 0.8669]], "relaxed_in": "r²SCAN", "starting_structure": "a calculated one from the Open Quantum Materials Database"}, "values": {"filled_shells": {"Dy 5d": {"electrons_per_atom": 2.1, "centre_eV": -2.86, "lower_mark_eV": -8.4, "upper_mark_eV": -0.3}, "Pt 5d": {"electrons_per_atom": 9.0, "centre_eV": -4.19, "lower_mark_eV": -6.2, "upper_mark_eV": -2.0}, "Ge 4s": {"electrons_per_atom": 1.4, "centre_eV": -9.63, "lower_mark_eV": -11.7, "upper_mark_eV": -3.1}, "Ge 4p": {"electrons_per_atom": 2.9, "centre_eV": -4.25, "lower_mark_eV": -7.3, "upper_mark_eV": -0.8}}, "states_at_the_fermi_level_per_eV_per_atom": 0.51, "mean_states_per_eV_per_atom_in_ranges_from_the_fermi_level": {"−1.5 to 0 eV": 0.46, "−0.3 to 0 eV": 0.48, "0 to 0.3 eV": 0.44, "0 to 1.5 eV": 0.34}, "shares_at_the_fermi_level_percent": {"Pt 5d": 30, "Dy 5d": 29, "Ge 4p": 27, "Ge 4s": 7, "the rest": 7}, "states_at_the_fermi_level_per_eV_per_atom_of_its_element": {"Dy 5d": 0.73, "Pt 5d": 0.38, "Ge 4s": 0.088, "Ge 4p": 0.35}}, "ground_state": {"method": "r²SCAN", "program": "our DFT code", "energy_above_hull_meV_per_atom": 16, "magnetic_order_without_4f_moments": "none"}, "notes_on_the_results": {"notes": ["Within 1.5 eV of the Fermi level the density of states, per eV and atom and averaged over about 0.1 eV, is highest (0.56) at −0.40 eV. Within 1.5 eV of the Fermi level it is lowest (0.27) at +1.10 eV.", "The remaining notes are on the crystal's structure and ground state.", "The crystal lies 16 meV per atom above another structure of this formula, one built by analogy with a form of LaPt₂Ge₂, in space group P2_1/c."]}, "run_times": {"this_property": ["Our DFT code, r²SCAN single point with density of states (10 atoms, 256 k-points, 1,575-point k-mesh for the density of states): 19 s on 16 vCPUs (AMD EPYC)."]}}